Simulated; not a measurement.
{"formula": "KCd4As3", "space_group": "R-3m", "property": "plasma frequency and Fermi velocity", "method": {"name": "r²SCAN+rVV10", "program": "The DFT code and BoltzTraP2 26.3.1", "known_error": "In our tests on 28 metals, its plasma frequencies missed the measured ones by 13% in the median and were mostly too high, most of all in the magnets Fe and FeSn, at 1.7 and 2.6 times the measured."}, "caution": "Some of these results are doubtful; see the notes after them.", "structure": {"cell": {"a": 4.474, "c": 35.752}, "sites": [["K", "3a", 0, 0, 0], ["Cd", "6c", 0, 0, 0.1987], ["Cd", "6c", 0, 0, 0.4107], ["As", "3b", 0, 0, 0.5], ["As", "6c", 0, 0, 0.2728]], "relaxed_in": "r²SCAN+rVV10", "starting_structure": "a measured one from the Crystallography Open Database"}, "values": {"plasma_frequency_eV": null, "rms_fermi_velocity_1e5_m_per_s": null, "resistivity_times_mean_free_path_1e-16_ohm_m2": null}, "ground_state": {"method": "r²SCAN+rVV10", "program": "dft", "energy_above_hull_meV_per_atom": 0, "magnetic_order": "none"}, "notes_on_the_results": {"notes": ["BoltzTraP2 interpolated the bands from 6272 irreducible k-points. The sums over the Fermi surface are at 300 K, without spin–orbit coupling. The plasma frequency is Drude's, unscreened. All electrons are taken to have one mean free path λ, which isn't calculated. Correlations that make electrons heavier are left out. The figures below failed a check, so they are only a guide, and aren't given as values.", "The plasma frequency is 0.35 eV in the ab plane and 0.10 along c, with a root mean square of 0.29. The root-mean-square velocity is 3.20 × 10⁵ m/s. On their own k-mesh, these sums have 0.008 states per eV and atom at the Fermi level.", "The resistivity times λ is 1600 × 10⁻¹⁶ Ω m² in the ab plane and 9800 along c, with a harmonic mean of 2200. A product of over 999 isn't given as a value, since it is only rough, and the k-mesh's noise can make it far too low.", "With under 0.02 states per eV and atom at the Fermi level the sums are unsure, since the k-meshes may miss or misjudge such small pockets of carriers. The valence and conduction bands overlap by next to nothing, if at all, so the number of carriers depends strongly on the temperature.", "A plasma frequency under 0.2 eV may be mostly the k-mesh's noise.", "The remaining notes are on the crystal's structure and ground state.", "Learned potentials relaxed some other structures of this formula and put them higher, and DFT didn't calculate them, so one may still be lower.", "The ground state's bands, in r²SCAN+rVV10, touch or overlap only slightly, and that functional can close a real gap."]}, "run_times": {"this_property": ["r²SCAN+rVV10 single point with band energies, 12 runs (8 atoms, 338 k-points): from 8 s (bands at 49 k-points) to 2.1 min (bands at 3,136 k-points) on 16 vCPUs (AMD EPYC), summing to 7.2 min.", "BoltzTraP2, band interpolation and Boltzmann transport, 5 runs (8 atoms, 6 bands): from 4 s (112 irreducible k-points) to 39 s (2,312 irreducible k-points) on 4 vCPUs (AMD EPYC), summing to 60 s.", "BoltzTraP2, band interpolation and Boltzmann transport (8 atoms, 6 bands, 6,272 irreducible k-points): 2.9 min on 32 vCPUs (AMD EPYC).", "Together these used 3.5 vCPU-hours."]}}